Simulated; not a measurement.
{"formula": "La3TeS2", "space_group": "P-3m1", "property": "optical response and colour of a metal", "method": {"name": "r²SCAN+rVV10", "program": "dft", "known_error": "In our tests on 21 metals, its reflectance near 633 nm missed the measured one by 4 percentage points in the median, but by 19 to 28 in copper, TiN and AuAl₂, and in an earlier test by 38 in VN."}, "notes": ["The spectrum is that of independent particles, without local fields or spin–orbit coupling. The free electrons' damping isn't calculated, but taken as 0.1 eV. The transitions between bands are smeared by 0.1 eV, and their lifetimes, which would smooth peaks and dips, are left out.", "A reflectance is a flat surface's at normal incidence, and the colour is that of its mirror reflection in daylight. They and ε are means over polarisations. The film is free-standing and has that mean ε, and the sunlight is AM1.5G. The sphere is far smaller than the wavelength, and a value for a range is a mean over photon energy. The dip is the lowest clear local minimum from 390 to 750 nm, and its place is only rough.", "r²SCAN+rVV10 misplaces the f levels of La, so the transitions from or to them are unreliable.", "The lowest plasmon is taken as the first energy at which ε₁ rises through zero with an ε₂ under 2, or under 5 if that zero is sharp. The strongest peak of energy loss can lie far higher. Over 8 eV ε₁ often grazes zero, so the plasmon can be many eV wide, and another zero could have counted. Its energy hasn't been tested against measurement."], "structure": {"cell": {"a": 4.273, "c": 10.578}, "sites": [["La", "1a", 0, 0, 0], ["La", "2d", "1/3", "2/3", 0.3025], ["Te", "1b", 0, 0, 0.5], ["S", "2d", "1/3", "2/3", 0.8458]], "relaxed_in": "r²SCAN+rVV10", "starting_structure": "a calculated one from the Open Quantum Materials Database"}, "values": {"unscreened_plasma_energy_of_free_electrons_eV": 3.73, "polarisation_of_plasmon_and_onset": "none, as they are those of the mean ε", "lowest_plasmon_eV": 11.48, "interband_onset_eV": null, "reflectance_percent": {"450 nm": 17, "550 nm": 15, "633 nm": 45, "650 nm": 51}, "permittivity_at_633_nm": {"ε1": -1.9, "ε2": 2.5}, "dip_in_reflectance": {"wavelength_nm": 540, "reflectance_percent": 15}, "interband_ε2": {"0.5 eV": 80, "0.75 eV": 25, "1 eV": 11, "1.25 eV": 6.7, "1.5 eV": 4.2, "2 eV": 2.2, "3 eV": 3.4, "5 eV": 6.7}, "plasmonic_quality_−ε1/ε2_at_633_nm": 0.77, "colour_CIELAB": {"L*": 53, "a*": 26, "b*": 9, "C*": 27}, "sunlight_absorbed_by_an_opaque_piece_percent": 46, "daylight_through_a_10_nm_film_percent": 76, "width_of_hyperbolic_range_eV": 0.0, "absorption_of_a_small_sphere_in_water_um2_per_um3": {"400 to 700 nm": 30, "700 to 1350 nm": 15}, "mean_interband_ε2_from_800_to_2500_nm": 19}, "ground_state": {"method": "r²SCAN+rVV10", "program": "dft", "energy_above_hull_meV_per_atom": 18, "magnetic_order": "none"}, "notes_on_the_results": {"notes": ["The mean ε₁ first rises through zero at 2.15 eV, but with an ε₂ of 2.3 that is too damped to count as a plasmon. With such a loss a zero counts only if its width is under a fifth of its energy, and this one's width is 0.52 eV. The lowest zero that is sharp, or has little loss, is the plasmon at 11.48 eV. By axis, the lowest plasmons are: none under 8 eV (a zero at 2.13 eV is too damped) across c and 2.18 eV along c.", "Up to 8 eV, the mean ε₂ of the transitions between bands has a local peak of 9.3 at 6.1 eV. It is already over 1 at 0.3 eV, the lowest energy that is looked at, so no onset is given. A clear window, in which it stays under 1 just above the plasmon, is looked for only where the plasmon lies under 5 eV.", "At 633 nm, depending on the polarisation, it reflects 43% across c and 49% along c, a contrast of 6 points.", "Between 0.5 and 5 eV, a small sphere of it in water absorbs with its most prominent peak at 1.86 eV, where its cross-section for each volume is 69 μm² per μm³ and ε is −2.8 + 2.5i for the polarisation that absorbs most. The sphere's plasmon needs ε₁ near −3.5 and a small ε₂.", "From 6.78 eV to 7.03 eV, ε₁ is negative for one polarisation and positive for another, and that is the widest of several such stretches. But to count as hyperbolic it has to be larger in size than ε₂ in both, and no such range is 0.05 eV wide. Within that stretch it comes nearest at 6.88 eV, where ε is 0.91 + 6.1i across c and −0.38 + 6.7i along c."]}, "run_times": {"this_property": ["r²SCAN+rVV10 single point with independent-particle optics (6 atoms, 400 k-points, 83 empty bands, k·p interpolation between the k-points): 23 min on 4 vCPUs (AMD EPYC)."]}}